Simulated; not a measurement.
{"series": "Core levels after adsorption of Hf(OMe)4 on Ru(0001)", "what_changes": "how the surface is ended", "about": "These values are gathered from the members' own records, and the series may have further members that aren't given here. A pair of members is compared in the methods that have both. The methods disagree on it if two put it in opposite orders, each by more than any stated margin, and it's otherwise too close to tell if one is within that margin. Signs are counted likewise. A percentage is null where the mean size is within the margin. Agreement between methods doesn't show that they're right.", "quantities": [{"quantity": "Hf 4f7/2 binding energy from the Fermi level, in eV", "methods_and_checks": ["Plane-wave PAW DFT in VASP 6.6.1, as the difference of total energies with and without a core hole, corrected on a surface for the hole's periodic images. Each functional takes the same structure, which r²SCAN+rVV10 in our DFT code relaxed, mostly from a learned potential's proposal. Each element's binding energies are tied to one measured line, so the functionals' agreement on their size shows little, and it's their changes between members that test them. The runs have a frozen core, and on our test molecules r²SCAN's 2p shifts of Al, Si, P and S were on average 6 to 7% larger than all-electron PySCF's, by up to 0.6 eV, and some metals' were off by as large a share or more. A small shift whose initial- and final-state parts nearly cancel can be off by a larger one. A member with unlike atoms of an element gives the sort that its note names. Unless the quantity names an element, that atom can be of another element from one member to the next, as the one that binds comes first. Outside metals each face has its own zero, its vacuum level, so a change of binding energy between faces includes that of their potentials, and spectra wouldn't show it as it stands. Members can differ in their site and coverage, and their own records have the known errors."], "members": [{"member": "bare Ru(0001)", "note": "4f7/2 of Hf in Hf(OMe)4, bonded to 4 O, and to Ru of the surface; its sort is unchecked against measurements", "r²SCAN": 15.22, "RPBE": 15.12, "PBEsol": 15.0}, {"member": "Ru(0001), with a full layer of H in fcc hollows", "note": "4f7/2 of Hf in Hf(OMe)4 (which has no bond to the surface), bonded to 4 O; its own record has a doubt; its sort is unchecked against measurements. With a hole in every cell the work function is under 2 eV, so the species probably draws too many electrons.", "r²SCAN": 16.13, "RPBE": 15.96, "PBEsol": 15.78}, {"member": "Ru(0001), with a quarter layer of O in hcp hollows (2×2)", "note": "4f7/2 of Hf in Hf(OMe)4, bonded to 4 O, and to O and Ru of the surface; its sort is unchecked against measurements", "r²SCAN": 15.5, "RPBE": 15.38, "PBEsol": 15.22}], "agreement": {"margin": 0.1, "all methods": {"on_each_member's_sign": {"agree": 3, "disagree": 0}, "on_each_pair's_order": {"agree": 3, "disagree": 0}}, "RPBE against r²SCAN": {"on_each_member's_sign": {"agree": 3, "disagree": 0}, "on_each_pair's_order": {"agree": 3, "disagree": 0}, "mean_difference": -0.13, "mean_absolute_difference_as_percent_of_the_mean_size": 0.8, "mean_absolute_difference_in_changes_between_members_as_percent_of_their_mean_size": 7.7}, "PBEsol against r²SCAN": {"on_each_member's_sign": {"agree": 3, "disagree": 0}, "on_each_pair's_order": {"agree": 3, "disagree": 0}, "mean_difference": -0.283, "mean_absolute_difference_as_percent_of_the_mean_size": 1.8, "mean_absolute_difference_in_changes_between_members_as_percent_of_their_mean_size": 14.3}}}, {"quantity": "shift from free Hf(OMe)4's Hf bonded to 4 O, in eV", "methods_and_checks": ["Plane-wave PAW DFT in VASP 6.6.1, as the difference of total energies with and without a core hole, corrected on a surface for the hole's periodic images. Each functional takes the same structure, which r²SCAN+rVV10 in our DFT code relaxed, mostly from a learned potential's proposal. Each element's binding energies are tied to one measured line, so the functionals' agreement on their size shows little, and it's their changes between members that test them. The runs have a frozen core, and on our test molecules r²SCAN's 2p shifts of Al, Si, P and S were on average 6 to 7% larger than all-electron PySCF's, by up to 0.6 eV, and some metals' were off by as large a share or more. A small shift whose initial- and final-state parts nearly cancel can be off by a larger one. A member with unlike atoms of an element gives the sort that its note names. Unless the quantity names an element, that atom can be of another element from one member to the next, as the one that binds comes first. Outside metals each face has its own zero, its vacuum level, so a change of binding energy between faces includes that of their potentials, and spectra wouldn't show it as it stands. Members can differ in their site and coverage, and their own records have the known errors."], "members": [{"member": "bare Ru(0001)", "note": "4f7/2 of Hf in Hf(OMe)4, bonded to 4 O, and to Ru of the surface; counted from free Hf(OMe)4's Hf bonded to 4 O; its sort is unchecked against measurements", "r²SCAN": -1.26, "RPBE": -1.26, "PBEsol": -1.03}, {"member": "Ru(0001), with a full layer of H in fcc hollows", "note": "4f7/2 of Hf in Hf(OMe)4 (which has no bond to the surface), bonded to 4 O; counted from free Hf(OMe)4's Hf bonded to 4 O; its own record has a doubt; its sort is unchecked against measurements. With a hole in every cell the work function is under 2 eV, so the species probably draws too many electrons.", "r²SCAN": -0.4, "RPBE": -0.45, "PBEsol": -0.39}, {"member": "Ru(0001), with a quarter layer of O in hcp hollows (2×2)", "note": "4f7/2 of Hf in Hf(OMe)4, bonded to 4 O, and to O and Ru of the surface; counted from free Hf(OMe)4's Hf bonded to 4 O; its sort is unchecked against measurements", "r²SCAN": -0.82, "RPBE": -0.85, "PBEsol": -0.68}], "agreement": {"margin": 0.1, "all methods": {"on_each_member's_sign": {"agree": 3, "disagree": 0}, "on_each_pair's_order": {"agree": 3, "disagree": 0}}, "RPBE against r²SCAN": {"on_each_member's_sign": {"agree": 3, "disagree": 0}, "on_each_pair's_order": {"agree": 3, "disagree": 0}, "mean_difference": -0.0267, "mean_absolute_difference_as_percent_of_the_mean_size": 3.2, "mean_absolute_difference_in_changes_between_members_as_percent_of_their_mean_size": 5.8}, "PBEsol against r²SCAN": {"on_each_member's_sign": {"agree": 3, "disagree": 0}, "on_each_pair's_order": {"agree": 3, "disagree": 0}, "mean_difference": 0.127, "mean_absolute_difference_as_percent_of_the_mean_size": 15.3, "mean_absolute_difference_in_changes_between_members_as_percent_of_their_mean_size": 25.6}}}, {"quantity": "O 1s binding energy from the Fermi level, in eV", "methods_and_checks": ["Plane-wave PAW DFT in VASP 6.6.1, as the difference of total energies with and without a core hole, corrected on a surface for the hole's periodic images. Each functional takes the same structure, which r²SCAN+rVV10 in our DFT code relaxed, mostly from a learned potential's proposal. Each element's binding energies are tied to one measured line, so the functionals' agreement on their size shows little, and it's their changes between members that test them. The runs have a frozen core, and on our test molecules r²SCAN's 2p shifts of Al, Si, P and S were on average 6 to 7% larger than all-electron PySCF's, by up to 0.6 eV, and some metals' were off by as large a share or more. A small shift whose initial- and final-state parts nearly cancel can be off by a larger one. A member with unlike atoms of an element gives the sort that its note names. Unless the quantity names an element, that atom can be of another element from one member to the next, as the one that binds comes first. Outside metals each face has its own zero, its vacuum level, so a change of binding energy between faces includes that of their potentials, and spectra wouldn't show it as it stands. Members can differ in their site and coverage, and their own records have the known errors."], "members": [{"member": "bare Ru(0001)", "note": "1s of O in Hf(OMe)4, bonded to C and Hf, and to Ru of the surface; its sort is unchecked against measurements", "r²SCAN": 531.11, "RPBE": 531.12, "PBEsol": 531.26}, {"member": "Ru(0001), with a full layer of H in fcc hollows", "note": "1s of O in Hf(OMe)4 (which has no bond to the surface), bonded to C and Hf; the mean of 3 at 531.04 and 1 at 532.32 in r²SCAN; its own record has a doubt; its sort is unchecked against measurements. With a hole in every cell the work function is under 2 eV, so the species probably draws too many electrons.", "r²SCAN": 531.36, "RPBE": 531.34, "PBEsol": 531.43}, {"member": "Ru(0001), with a quarter layer of O in hcp hollows (2×2)", "note": "1s of O in Hf(OMe)4, bonded to C and Hf, and to Ru of the surface; its sort is unchecked against measurements", "r²SCAN": 530.86, "RPBE": 530.9, "PBEsol": 531.04}], "agreement": {"margin": 0.1, "all methods": {"on_each_member's_sign": {"agree": 3, "disagree": 0}, "on_each_pair's_order": {"agree": 3, "disagree": 0}}, "RPBE against r²SCAN": {"on_each_member's_sign": {"agree": 3, "disagree": 0}, "on_each_pair's_order": {"agree": 3, "disagree": 0}, "mean_difference": 0.01, "mean_absolute_difference_as_percent_of_the_mean_size": 0.0, "mean_absolute_difference_in_changes_between_members_as_percent_of_their_mean_size": 12.0}, "PBEsol against r²SCAN": {"on_each_member's_sign": {"agree": 3, "disagree": 0}, "on_each_pair's_order": {"agree": 3, "disagree": 0}, "mean_difference": 0.133, "mean_absolute_difference_as_percent_of_the_mean_size": 0.0, "mean_absolute_difference_in_changes_between_members_as_percent_of_their_mean_size": 22.0}}}, {"quantity": "shift from free Hf(OMe)4's O bonded to C and Hf, in eV", "methods_and_checks": ["Plane-wave PAW DFT in VASP 6.6.1, as the difference of total energies with and without a core hole, corrected on a surface for the hole's periodic images. Each functional takes the same structure, which r²SCAN+rVV10 in our DFT code relaxed, mostly from a learned potential's proposal. Each element's binding energies are tied to one measured line, so the functionals' agreement on their size shows little, and it's their changes between members that test them. The runs have a frozen core, and on our test molecules r²SCAN's 2p shifts of Al, Si, P and S were on average 6 to 7% larger than all-electron PySCF's, by up to 0.6 eV, and some metals' were off by as large a share or more. A small shift whose initial- and final-state parts nearly cancel can be off by a larger one. A member with unlike atoms of an element gives the sort that its note names. Unless the quantity names an element, that atom can be of another element from one member to the next, as the one that binds comes first. Outside metals each face has its own zero, its vacuum level, so a change of binding energy between faces includes that of their potentials, and spectra wouldn't show it as it stands. Members can differ in their site and coverage, and their own records have the known errors."], "members": [{"member": "bare Ru(0001)", "note": "1s of O in Hf(OMe)4, bonded to C and Hf, and to Ru of the surface; counted from free Hf(OMe)4's O bonded to C and Hf; its sort is unchecked against measurements", "r²SCAN": -0.73, "RPBE": -0.79, "PBEsol": -0.57}, {"member": "Ru(0001), with a full layer of H in fcc hollows", "note": "1s of O in Hf(OMe)4 (which has no bond to the surface), bonded to C and Hf; the mean of 3 at -0.84 and 1 at 0.44 in r²SCAN; counted from free Hf(OMe)4's O bonded to C and Hf; its own record has a doubt; its sort is unchecked against measurements. With a hole in every cell the work function is under 2 eV, so the species probably draws too many electrons.", "r²SCAN": -0.52, "RPBE": -0.6, "PBEsol": -0.55}, {"member": "Ru(0001), with a quarter layer of O in hcp hollows (2×2)", "note": "1s of O in Hf(OMe)4, bonded to C and Hf, and to Ru of the surface; counted from free Hf(OMe)4's O bonded to C and Hf; its sort is unchecked against measurements", "r²SCAN": -0.82, "RPBE": -0.86, "PBEsol": -0.66}], "agreement": {"margin": 0.1, "all methods": {"on_each_member's_sign": {"agree": 3, "disagree": 0}, "on_each_pair's_order": {"agree": 1, "disagree": 0, "too_close_to_tell": 2}}, "RPBE against r²SCAN": {"on_each_member's_sign": {"agree": 3, "disagree": 0}, "on_each_pair's_order": {"agree": 2, "disagree": 0, "too_close_to_tell": 1}, "mean_difference": -0.06, "mean_absolute_difference_as_percent_of_the_mean_size": 8.7, "mean_absolute_difference_in_changes_between_members_as_percent_of_their_mean_size": 13.3}, "PBEsol against r²SCAN": {"on_each_member's_sign": {"agree": 3, "disagree": 0}, "on_each_pair's_order": {"agree": 1, "disagree": 0, "too_close_to_tell": 2}, "mean_difference": 0.0967, "mean_absolute_difference_as_percent_of_the_mean_size": 16.9, "mean_absolute_difference_in_changes_between_members_as_percent_of_their_mean_size": 63.3}}}, {"quantity": "C 1s binding energy from the Fermi level, in eV", "methods_and_checks": ["Plane-wave PAW DFT in VASP 6.6.1, as the difference of total energies with and without a core hole, corrected on a surface for the hole's periodic images. Each functional takes the same structure, which r²SCAN+rVV10 in our DFT code relaxed, mostly from a learned potential's proposal. Each element's binding energies are tied to one measured line, so the functionals' agreement on their size shows little, and it's their changes between members that test them. The runs have a frozen core, and on our test molecules r²SCAN's 2p shifts of Al, Si, P and S were on average 6 to 7% larger than all-electron PySCF's, by up to 0.6 eV, and some metals' were off by as large a share or more. A small shift whose initial- and final-state parts nearly cancel can be off by a larger one. A member with unlike atoms of an element gives the sort that its note names. Unless the quantity names an element, that atom can be of another element from one member to the next, as the one that binds comes first. Outside metals each face has its own zero, its vacuum level, so a change of binding energy between faces includes that of their potentials, and spectra wouldn't show it as it stands. Members can differ in their site and coverage, and their own records have the known errors."], "members": [{"member": "bare Ru(0001)", "note": "1s of C in Hf(OMe)4, bonded to 3 H and O; its own record has a doubt; its sort is unchecked against measurements. With a hole in every cell the work function is under 2 eV, so the species probably draws too many electrons.", "r²SCAN": 286.65, "RPBE": 286.68, "PBEsol": 286.55}, {"member": "Ru(0001), with a full layer of H in fcc hollows", "note": "1s of C in Hf(OMe)4 (which has no bond to the surface), bonded to 3 H and O; the mean of 3 at 285.97 and 1 at 287.55 in r²SCAN; its own record has a doubt; its sort is unchecked against measurements. With a hole in every cell the work function is under 2 eV, so the species probably draws too many electrons.", "r²SCAN": 286.36, "RPBE": 286.3, "PBEsol": 286.25}, {"member": "Ru(0001), with a quarter layer of O in hcp hollows (2×2)", "note": "1s of C in Hf(OMe)4, bonded to 3 H and O; its sort is unchecked against measurements", "r²SCAN": 285.84, "RPBE": 285.86, "PBEsol": 285.75}], "agreement": {"margin": 0.1, "all methods": {"on_each_member's_sign": {"agree": 3, "disagree": 0}, "on_each_pair's_order": {"agree": 3, "disagree": 0}}, "RPBE against r²SCAN": {"on_each_member's_sign": {"agree": 3, "disagree": 0}, "on_each_pair's_order": {"agree": 3, "disagree": 0}, "mean_difference": -0.00333, "mean_absolute_difference_as_percent_of_the_mean_size": 0.0, "mean_absolute_difference_in_changes_between_members_as_percent_of_their_mean_size": 11.1}, "PBEsol against r²SCAN": {"on_each_member's_sign": {"agree": 3, "disagree": 0}, "on_each_pair's_order": {"agree": 3, "disagree": 0}, "mean_difference": -0.1, "mean_absolute_difference_as_percent_of_the_mean_size": 0.0, "mean_absolute_difference_in_changes_between_members_as_percent_of_their_mean_size": 2.5}}}, {"quantity": "shift from free Hf(OMe)4's C bonded to 3 H and O, in eV", "methods_and_checks": ["Plane-wave PAW DFT in VASP 6.6.1, as the difference of total energies with and without a core hole, corrected on a surface for the hole's periodic images. Each functional takes the same structure, which r²SCAN+rVV10 in our DFT code relaxed, mostly from a learned potential's proposal. Each element's binding energies are tied to one measured line, so the functionals' agreement on their size shows little, and it's their changes between members that test them. The runs have a frozen core, and on our test molecules r²SCAN's 2p shifts of Al, Si, P and S were on average 6 to 7% larger than all-electron PySCF's, by up to 0.6 eV, and some metals' were off by as large a share or more. A small shift whose initial- and final-state parts nearly cancel can be off by a larger one. A member with unlike atoms of an element gives the sort that its note names. Unless the quantity names an element, that atom can be of another element from one member to the next, as the one that binds comes first. Outside metals each face has its own zero, its vacuum level, so a change of binding energy between faces includes that of their potentials, and spectra wouldn't show it as it stands. Members can differ in their site and coverage, and their own records have the known errors."], "members": [{"member": "bare Ru(0001)", "note": "1s of C in Hf(OMe)4, bonded to 3 H and O; counted from free Hf(OMe)4's C bonded to 3 H and O; its own record has a doubt; its sort is unchecked against measurements. With a hole in every cell the work function is under 2 eV, so the species probably draws too many electrons.", "r²SCAN": -0.28, "RPBE": -0.33, "PBEsol": -0.21}, {"member": "Ru(0001), with a full layer of H in fcc hollows", "note": "1s of C in Hf(OMe)4 (which has no bond to the surface), bonded to 3 H and O; the mean of 3 at -1.00 and 1 at 0.57 in r²SCAN; counted from free Hf(OMe)4's C bonded to 3 H and O; its own record has a doubt; its sort is unchecked against measurements. With a hole in every cell the work function is under 2 eV, so the species probably draws too many electrons.", "r²SCAN": -0.61, "RPBE": -0.73, "PBEsol": -0.66}, {"member": "Ru(0001), with a quarter layer of O in hcp hollows (2×2)", "note": "1s of C in Hf(OMe)4, bonded to 3 H and O; counted from free Hf(OMe)4's C bonded to 3 H and O; its sort is unchecked against measurements", "r²SCAN": -0.93, "RPBE": -0.99, "PBEsol": -0.89}], "agreement": {"margin": 0.1, "all methods": {"on_each_member's_sign": {"agree": 3, "disagree": 0}, "on_each_pair's_order": {"agree": 3, "disagree": 0}}, "RPBE against r²SCAN": {"on_each_member's_sign": {"agree": 3, "disagree": 0}, "on_each_pair's_order": {"agree": 3, "disagree": 0}, "mean_difference": -0.0767, "mean_absolute_difference_as_percent_of_the_mean_size": 12.6, "mean_absolute_difference_in_changes_between_members_as_percent_of_their_mean_size": 10.8}, "PBEsol against r²SCAN": {"on_each_member's_sign": {"agree": 3, "disagree": 0}, "on_each_pair's_order": {"agree": 3, "disagree": 0}, "mean_difference": 0.02, "mean_absolute_difference_as_percent_of_the_mean_size": 8.8, "mean_absolute_difference_in_changes_between_members_as_percent_of_their_mean_size": 18.5}}}, {"quantity": "shift from the substrate's own line, of a surface atom that the species has changed, in eV", "methods_and_checks": ["Plane-wave PAW DFT in VASP 6.6.1, as the difference of total energies with and without a core hole, corrected on a surface for the hole's periodic images. Each functional takes the same structure, which r²SCAN+rVV10 in our DFT code relaxed, mostly from a learned potential's proposal. Each element's binding energies are tied to one measured line, so the functionals' agreement on their size shows little, and it's their changes between members that test them. The runs have a frozen core, and on our test molecules r²SCAN's 2p shifts of Al, Si, P and S were on average 6 to 7% larger than all-electron PySCF's, by up to 0.6 eV, and some metals' were off by as large a share or more. A small shift whose initial- and final-state parts nearly cancel can be off by a larger one. A member with unlike atoms of an element gives the sort that its note names. Unless the quantity names an element, that atom can be of another element from one member to the next, as the one that binds comes first. Outside metals each face has its own zero, its vacuum level, so a change of binding energy between faces includes that of their potentials, and spectra wouldn't show it as it stands. Members can differ in their site and coverage, and their own records have the known errors."], "members": [{"member": "bare Ru(0001)", "note": "3d5/2 of surface Ru bonded to 9 Ru, and to O of the species; its sort is unchecked against measurements", "r²SCAN": -0.1, "RPBE": -0.1, "PBEsol": -0.07}, {"member": "Ru(0001), with a quarter layer of O in hcp hollows (2×2)", "note": "3d5/2 of surface Ru bonded to 9 Ru, and to O of the species; its sort is unchecked against measurements", "r²SCAN": -0.23, "RPBE": -0.21, "PBEsol": -0.18}], "agreement": {"margin": 0.1, "all methods": {"on_each_member's_sign": {"agree": 1, "disagree": 0, "too_close_to_tell": 1}, "on_each_pair's_order": {"agree": 1, "disagree": 0}}, "RPBE against r²SCAN": {"on_each_member's_sign": {"agree": 1, "disagree": 0, "too_close_to_tell": 1}, "on_each_pair's_order": {"agree": 1, "disagree": 0}, "mean_difference": 0.01, "mean_absolute_difference_as_percent_of_the_mean_size": 6.1, "mean_absolute_difference_in_changes_between_members_as_percent_of_their_mean_size": 15.4}, "PBEsol against r²SCAN": {"on_each_member's_sign": {"agree": 1, "disagree": 0, "too_close_to_tell": 1}, "on_each_pair's_order": {"agree": 1, "disagree": 0}, "mean_difference": 0.04, "mean_absolute_difference_as_percent_of_the_mean_size": 24.2, "mean_absolute_difference_in_changes_between_members_as_percent_of_their_mean_size": 15.4}}}]}